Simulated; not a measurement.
{"material": "amorphous Si₆₅Al₂₀Ca₁₅ oxide", "family": "silicate glasses and oxynitrides", "design": {"base": "Si", "second": "Ca", "second_percent": 15, "third": "Al", "third_percent": 20, "fourth": null, "fourth_percent": 0, "nitrogen": 0}, "nominal_atomic_percent": {"Al": 7.27, "Ca": 5.45, "O": 63.64, "Si": 23.64}, "method": "One cell of this glass, which learned potentials quenched from the melt and DFT then relaxed. One cell's values scatter about the glass's. Springs kept the hot anions from pairing. So fast a quench leaves more disorder than a real glass has, and the composition may really crystallise or unmix. VASP then calculated the cells in r²SCAN+rVV10 at one k-point, without spin. A cell counts as relaxed if no force is over 0.15 eV/Å. A learned potential proposes how the ions follow a strain or a field, and directions in which it slides are pinned. That can leave one cell's modulus a fifth too high. The moduli are Voigt's averages, an upper bound. Neighbours are counted within 1.32 times the cation's usual distance to its three nearest anions, and their means are over the cations. The mean bond length averages each kind of bond's median. The formation energy is from the elements' crystals and molecules, whose runs had their own cutoff and k-meshes, with no correction. The electrons' responses are plain r²SCAN's. The spectrum is of independent electrons on a finer mesh, with the empty bands raised by HSE06's shift. Tauc's line is fitted where α is 30,000 to 200,000 per cm, and no gap is given where it ends well below the cells' lowest transitions. The index is at 633 nm, from ε∞ in a finite field, with that spectrum's dispersion.", "check_against_measurements": {"summary": "Against measurements on dense films and bulk glasses of oxides and oxynitrides, this method's mean error, and its root-mean-square error in a change, were: density 1% low and 5% (45 cases); Young's modulus 18% low and 21% (29 cases); index 1% high and 3% (34 cases); dielectric constant κ 3% low and 37% (76 cases); Tauc gap 13% low and 23% (31 cases, and 1 with no value). Over amorphous materials of all sorts, they were 1% high and 2% for 50 bond lengths, and 1% high and 13% for 53 coordination numbers. No formation energy or thermal conductivity was compared.", "properties": {"density": {"bar": "met", "least_change_taken_as_resolved": "12%"}, "Young's modulus": {"bar": "missed, with an error in a change of 21% (23% among films), against a bar of 11% and 64% for predicting no change", "least_change_taken_as_resolved": "26%"}, "refractive index": {"bar": "missed, with an error in a change of 4.1% among films, against a bar of 3.5% and 19% for predicting no change", "least_change_taken_as_resolved": "7%"}, "dielectric constant κ": {"bar": "missed, with an error in a change of 37% (45% among films), against a bar of 15% and 90% for predicting no change", "least_change_taken_as_resolved": "45%"}, "Tauc gap": {"bar": "missed, with an error in a change of 23%, against a bar of 9% and 39% for predicting no change", "least_change_taken_as_resolved": "26%"}, "mean bond length": {"bar": "missed, with an error in a change of 2.7% among films, against a bar of 2% and 22% for predicting no change", "least_change_taken_as_resolved": "4%"}, "mean coordination number": {"bar": "missed, with an error in a change of 13% (15% among films), against a bar of 10% and 69% for predicting no change", "least_change_taken_as_resolved": "17%"}}}, "atoms_in_the_cell": {"Al": 8, "Ca": 5, "O": 63, "Si": 23}, "density_g_per_cm3": 2.503, "youngs_modulus_gpa": 85.926, "mean_coordination": 4.5, "mean_bond_length_angstrom": 1.825, "formation_energy_ev_per_atom": -3.075, "static_dielectric_constant": 5.712, "refractive_index": 1.539, "tauc_gap_ev": 6.87, "bulk_modulus_gpa": 64.405, "shear_modulus_gpa": 33.627, "electronic_dielectric_constant": 2.338, "hse06_gap_between_levels_at_gamma_ev": 6.085, "failures": [], "structure_from_the_learned_potential": {"cubic_cell_side_angstrom": 11.151, "positions_angstrom": {"Al": [[4.441, 1.666, 7.603], [6.588, 2.659, 9.824], [3.152, 4.741, 2.512], [0.769, 8.004, 0.083], [7.846, 5.973, 9.446], [0.991, 9.267, 3.947], [0.935, 3.277, 1.129], [0.268, 2.461, 5.459]], "Ca": [[6.503, 1.057, 1.095], [3.264, 1.311, 3.335], [8.981, 6.785, 1.13], [8.424, 1.167, 3.869], [3.706, 9.923, 11.048]], "O": [[1.856, 4.206, 8.838], [4.746, 11.149, 7.829], [1.426, 10.809, 3.224], [7.988, 6.654, 7.87], [3.63, 4.094, 4.073], [6.998, 2.602, 2.722], [10.113, 0.022, 2.332], [2.299, 10.637, 6.15], [11.137, 4.127, 5.211], [5.916, 2.609, 8.112], [3.998, 8.286, 2.217], [5.119, 2.778, 10.817], [2.539, 4.699, 6.377], [0.254, 10.769, 7.819], [4.283, 2.636, 6.169], [7.164, 10.755, 2.834], [6.785, 4.546, 9.202], [3.076, 1.867, 8.664], [2.351, 6.392, 3.274], [1.368, 4.721, 2.044], [4.376, 8.994, 6.5], [11.086, 9.515, 0.449], [2.499, 7.958, 0.327], [1.265, 8.437, 7.065], [0.111, 6.644, 0.978], [5.628, 8.985, 8.973], [4.75, 6.92, 4.24], [4.362, 10.884, 4.451], [4.973, 7.874, 10.966], [0.545, 7.976, 2.962], [2.728, 8.726, 4.492], [3.072, 9.217, 8.828], [0.738, 7.916, 9.525], [10.528, 1.899, 6.832], [6.829, 0.842, 9.936], [6.388, 9.61, 0.645], [8.766, 9.04, 1.6], [7.988, 2.844, 10.882], [8.378, 4.614, 1.56], [9.132, 5.264, 10.397], [0.444, 1.881, 9.208], [8.815, 3.804, 4.001], [10.46, 5.814, 3.331], [3.987, 5.785, 1.317], [7.042, 7.138, 5.356], [10.513, 3.37, 0.479], [10.68, 1.461, 4.206], [9.126, 5.725, 5.693], [1.98, 2.342, 5.142], [6.673, 4.818, 6.552], [1.072, 1.851, 2.099], [3.577, 3.138, 1.821], [4.426, 4.796, 8.135], [9.217, 0.627, 8.767], [2.221, 2.739, 10.946], [7.856, 9.546, 9.731], [3.974, 0.789, 0.865], [7.367, 7.234, 10.569], [2.696, 6.642, 8.253], [6.834, 7.94, 2.813], [6.737, 5.364, 3.37], [11.137, 9.746, 5.28], [8.933, 0.105, 0.157]], "Si": [[6.518, 8.625, 10.333], [0.877, 9.934, 6.601], [5.898, 4.246, 7.848], [9.931, 4.895, 4.576], [3.583, 9.938, 5.415], [1.914, 8.029, 8.479], [3.795, 2.353, 0.452], [3.451, 7.571, 3.56], [1.862, 2.65, 9.294], [6.339, 6.84, 3.939], [9.059, 3.935, 0.177], [2.853, 5.097, 7.898], [7.732, 6.1, 6.408], [10.665, 1.025, 8.153], [7.195, 9.362, 2.072], [9.8, 10.214, 1.043], [4.504, 9.588, 8.009], [3.907, 7.302, 0.852], [3.115, 3.489, 5.448], [7.615, 4.063, 2.905], [0.681, 6.358, 2.532], [8.186, 11.114, 9.832], [0.278, 0.764, 2.956]]}}, "structure_relaxed_by_dft": {"cubic_cell_side_angstrom": 11.116, "positions_angstrom": {"Al": [[4.436, 1.651, 7.561], [6.564, 2.649, 9.789], [3.146, 4.739, 2.504], [0.759, 7.983, 0.062], [7.829, 5.953, 9.439], [0.95, 9.229, 3.928], [0.935, 3.257, 1.125], [0.291, 2.462, 5.43]], "Ca": [[6.519, 1.064, 1.102], [3.261, 1.26, 3.292], [8.954, 6.746, 1.185], [8.361, 1.161, 3.949], [3.717, 9.918, 11.014]], "O": [[1.848, 4.196, 8.829], [4.752, 11.102, 7.791], [1.411, 10.766, 3.217], [7.969, 6.641, 7.867], [3.659, 4.152, 4.068], [6.945, 2.579, 2.759], [10.066, 0.023, 2.327], [2.289, 10.627, 6.136], [0.002, 4.128, 5.195], [5.912, 2.591, 8.069], [3.973, 8.279, 2.193], [5.089, 2.782, 10.763], [2.527, 4.66, 6.366], [0.257, 10.718, 7.824], [4.295, 2.617, 6.124], [7.15, 10.729, 2.84], [6.776, 4.523, 9.175], [3.063, 1.861, 8.609], [2.323, 6.386, 3.248], [1.361, 4.704, 2.03], [4.349, 8.945, 6.464], [11.054, 9.499, 0.433], [2.494, 7.935, 0.291], [1.289, 8.407, 7.012], [0.108, 6.616, 0.946], [5.635, 8.917, 8.912], [4.718, 6.924, 4.233], [4.35, 10.827, 4.421], [4.971, 7.849, 10.918], [0.5, 7.945, 2.942], [2.687, 8.709, 4.468], [3.07, 9.194, 8.799], [0.715, 7.911, 9.468], [10.555, 1.904, 6.824], [6.783, 0.834, 9.892], [6.361, 9.597, 0.638], [8.731, 9.011, 1.586], [7.944, 2.81, 10.869], [8.336, 4.575, 1.58], [9.104, 5.229, 10.386], [0.446, 1.853, 9.22], [8.772, 3.786, 4.024], [10.398, 5.776, 3.285], [3.98, 5.768, 1.304], [7.012, 7.141, 5.355], [10.468, 3.324, 0.504], [10.635, 1.466, 4.199], [9.114, 5.745, 5.671], [1.997, 2.342, 5.072], [6.685, 4.796, 6.521], [1.078, 1.834, 2.09], [3.564, 3.132, 1.834], [4.425, 4.78, 8.108], [9.17, 0.64, 8.713], [2.221, 2.724, 10.918], [7.837, 9.511, 9.687], [3.97, 0.79, 0.882], [7.366, 7.211, 10.567], [2.7, 6.621, 8.24], [6.808, 7.915, 2.805], [6.702, 5.351, 3.382], [11.082, 9.729, 5.268], [8.896, 0.113, 0.144]], "Si": [[6.504, 8.591, 10.3], [0.87, 9.907, 6.582], [5.895, 4.231, 7.812], [9.901, 4.883, 4.563], [3.553, 9.899, 5.392], [1.912, 8.008, 8.442], [3.787, 2.356, 0.462], [3.422, 7.562, 3.538], [1.858, 2.637, 9.272], [6.307, 6.831, 3.941], [9.02, 3.902, 0.199], [2.848, 5.078, 7.88], [7.721, 6.103, 6.394], [10.642, 1.017, 8.143], [7.164, 9.339, 2.067], [9.761, 10.187, 1.034], [4.504, 9.54, 7.972], [3.895, 7.282, 0.83], [3.132, 3.484, 5.406], [7.57, 4.041, 2.928], [0.671, 6.328, 2.504], [8.148, 11.083, 9.786], [0.265, 0.764, 2.951]]}}, "run_times": ["melt and quench on the learned potential PET-MAD-S 1.6 (with VASP's single points, to correct its pressure), 6 runs (99 to 104 atoms): 6,568 to 9,669 s each on 4 vCPUs (AMD EPYC).", "r²SCAN+rVV10 relaxation in VASP, 6 runs (99 to 104 atoms): 301 to 1,063 s each on 16 vCPUs (AMD EPYC, Intel Xeon).", "r²SCAN response to a field in VASP, 4 runs (99 to 104 atoms): 768 to 3,261 s each on 16 vCPUs (AMD EPYC, Intel Xeon).", "r²SCAN response to a field in VASP (again, by damped steps, as the Born charges had missed their sum rule) (102 atoms): 1,684 s on 16 vCPUs (Intel Xeon).", "r²SCAN+rVV10 force constants in VASP, 4 runs (99 to 104 atoms): 548 to 1,252 s each on 16 vCPUs (AMD EPYC, Intel Xeon).", "r²SCAN+rVV10 elastic constants in VASP, 5 runs (99 to 104 atoms): 828 to 1,751 s each on 16 vCPUs (AMD EPYC, Intel Xeon).", "HSE06 levels in VASP, 4 runs (99 to 104 atoms): 127 to 315 s each on 16 vCPUs (AMD EPYC, Intel Xeon).", "r²SCAN optical spectrum in VASP, 4 runs (99 to 104 atoms): 637 to 753 s each on 16 vCPUs (AMD EPYC).", "r²SCAN+rVV10 elastic constants in VASP, with no result: 1,093 s on 16 vCPUs (AMD EPYC)."]}